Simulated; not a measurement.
{"series": "Selective deposition: a molecule's loss from a layer of tBuCOOH [pivalic acid] on amorphous Si₃N₄ with 4.3 NH₂ and 4.3 NH per nm², by each co-reactant", "what_changes": "the co-reactant", "about": "These values are gathered from the members' own records, and the series may have further members that aren't given here. A pair of members is compared in the methods that have both. The methods disagree on it if two put it in opposite orders, each by more than any stated margin, and it's otherwise too close to tell if one is within that margin. Signs are counted likewise. A percentage is null where the mean size is within the margin. Agreement between methods doesn't show that they're right.", "quantities": [{"quantity": "the energy of the fastest reaction's top, from the reactants, in eV", "methods_and_checks": ["Each member is the first loss from one small, full layer, of a molecule from its better-held half (or of the nearest pairs, for a disulfide). A molecule's going back as it came is left out of the losses by heat. Which sorts were searched depends on what lies near those molecules, such as a proton of the face's, so a difference between members may be their packings' doing. A lower path, or another reaction altogether, may exist. Plane-wave PAW DFT on slabs in the DFT code. Learned potentials proposed the structures, r²SCAN+rVV10 converged them, and any other method is a single point on those. Energies have no zero-point terms. The fastest of the searched reactions is taken for each member, by transition-state theory at 250 °C and 10 Pa, so its sort can change along the series. No rate can exceed the gas's collisions with a site. A star marks what is bound to the surface, and an amorphous face is one small patch, whose sites may not be typical. A product can fall back until its by-product leaves, or until a further step uses it up, which is assumed to take a second. An H atom that splits off an arriving molecule on a metal is assumed not to return. This method's transition states missed our check against measurements: r²SCAN+rVV10 put 18 of 19, mostly of small molecules on silicon and metals, lower against the gas than experiments do, and was off by 0.38 eV on average (76% of their mean size, or 3.7 decades in a rate at 250 °C), and rev-vdW-DF2 by 0.30 eV (59%). A second check judged r²SCAN+rVV10's mean errors by pass marks that we fixed beforehand. Its measurements are mostly of small molecules, and its desorptions mostly of weakly bound ones, near 200 K. The 55 free-energy barriers to desorption from metals were 22% off, mostly too high, which passes, but is no better than guessing one value for all (rev-vdW-DF2 was 30% off, mostly too low, and misses). Without Au and Ag r²SCAN+rVV10's error is 32%, which would miss. The 31 on bare oxides and graphite were 18% off, which passes (rev-vdW-DF2 was 29% off, and misses). The 20 prefactors of desorption were 1.5 decades off, mostly too high, which only just passes, but is no better than guessing one value for all. The 16 free-energy barriers to a first reaction on metals were 26% off, mostly too low, which misses (rev-vdW-DF2 was 26% off, mostly too low, and misses). The 14 free-energy barriers to a layer's decomposition on metals were 51% off, mostly too high, which misses, and is no better than guessing one value for all (rev-vdW-DF2 was 50% off, and misses). The worst was four times too high, in a perfect layer that left its fragments no free site, and 3 more layers gave no value. The 10 chances that a precursor reacts at a collision were 4.2 decades off, too high in 8, which misses, and is no better than guessing one value for all (rev-vdW-DF2 was 4.0 decades off, too high in 8, and misses). About half of those references are our estimates from the dose that saturates a face, whereas the calculation is for its best site. The 12 chances that H₂ or CH₄ reacts at a collision with a metal were 1.6 decades off, too high in 12, which passes (rev-vdW-DF2 was 1.0 decades off, too high in 10, and passes). The 43 full layers' densities were 27% off, which misses. On metals the outcome was right for 42 of 43 molecules that react on heating, and 18 of 27 that leave whole, which misses. Another 5 of its slowest cases hadn't ended. No rate was checked for a precursor of Mo, Ru or Hf, on a native oxide, or for any precursor on a layer. These are calculated steps on ideal slabs, and no forecast of whether or where a film grows, even where the methods agree. A rule that we built on such steps called 22 of 50 published cases of selective deposition rightly (44%), where always saying “no selectivity” gets 25."], "members": [{"member": "H₂ [hydrogen]", "note": "C₅H₉O₂* + H₂ → tBuCOOH + H*. The layer is crowded, in that its weakest molecule gains 0.5 eV less than a lone one in r²SCAN+rVV10. Any one molecule's loss can relieve that, so a fast loss may only thin the layer.", "r²SCAN+rVV10": 1.81, "rev-vdW-DF2": 1.78, "optB88-vdW": 1.84, "HSE06-D3(BJ)": 1.83, "ωB97M-V": 1.99}, {"member": "H₂O [water]", "note": "C₅H₉O₂* + H₂O → tBuCOOH + OH*. A stretch of its way has no located saddle, and a higher one may lie there. The layer is crowded, in that its weakest molecule gains 0.5 eV less than a lone one in r²SCAN+rVV10. Any one molecule's loss can relieve that, so a fast loss may only thin the layer.", "r²SCAN+rVV10": 0.53, "rev-vdW-DF2": 0.63, "optB88-vdW": 0.62, "HSE06-D3(BJ)": 0.75, "ωB97M-V": 0.67}], "agreement": {"margin": 0.03, "all methods": {"on_each_member's_sign": {"agree": 2, "disagree": 0}, "on_each_pair's_order": {"agree": 1, "disagree": 0}}, "rev-vdW-DF2 against r²SCAN+rVV10": {"on_each_member's_sign": {"agree": 2, "disagree": 0}, "on_each_pair's_order": {"agree": 1, "disagree": 0}, "mean_difference": 0.035, "mean_absolute_difference_as_percent_of_the_mean_size": 5.6, "mean_absolute_difference_in_changes_between_members_as_percent_of_their_mean_size": 10.2}, "optB88-vdW against r²SCAN+rVV10": {"on_each_member's_sign": {"agree": 2, "disagree": 0}, "on_each_pair's_order": {"agree": 1, "disagree": 0}, "mean_difference": 0.06, "mean_absolute_difference_as_percent_of_the_mean_size": 5.1, "mean_absolute_difference_in_changes_between_members_as_percent_of_their_mean_size": 4.7}, "HSE06-D3(BJ) against r²SCAN+rVV10": {"on_each_member's_sign": {"agree": 2, "disagree": 0}, "on_each_pair's_order": {"agree": 1, "disagree": 0}, "mean_difference": 0.12, "mean_absolute_difference_as_percent_of_the_mean_size": 10.3, "mean_absolute_difference_in_changes_between_members_as_percent_of_their_mean_size": 15.6}, "ωB97M-V against r²SCAN+rVV10": {"on_each_member's_sign": {"agree": 2, "disagree": 0}, "on_each_pair's_order": {"agree": 1, "disagree": 0}, "mean_difference": 0.16, "mean_absolute_difference_as_percent_of_the_mean_size": 13.7, "mean_absolute_difference_in_changes_between_members_as_percent_of_their_mean_size": 3.1}}}, {"quantity": "the fastest reaction's effective free-energy barrier G at 250 °C and 10 Pa, in eV, such that its rate for a site is (kT/h) exp(−G/kT)", "methods_and_checks": ["Each member is the first loss from one small, full layer, of a molecule from its better-held half (or of the nearest pairs, for a disulfide). A molecule's going back as it came is left out of the losses by heat. Which sorts were searched depends on what lies near those molecules, such as a proton of the face's, so a difference between members may be their packings' doing. A lower path, or another reaction altogether, may exist. Plane-wave PAW DFT on slabs in the DFT code. Learned potentials proposed the structures, r²SCAN+rVV10 converged them, and any other method is a single point on those. Energies have no zero-point terms. The fastest of the searched reactions is taken for each member, by transition-state theory at 250 °C and 10 Pa, so its sort can change along the series. No rate can exceed the gas's collisions with a site. A star marks what is bound to the surface, and an amorphous face is one small patch, whose sites may not be typical. A product can fall back until its by-product leaves, or until a further step uses it up, which is assumed to take a second. An H atom that splits off an arriving molecule on a metal is assumed not to return. This method's transition states missed our check against measurements: r²SCAN+rVV10 put 18 of 19, mostly of small molecules on silicon and metals, lower against the gas than experiments do, and was off by 0.38 eV on average (76% of their mean size, or 3.7 decades in a rate at 250 °C), and rev-vdW-DF2 by 0.30 eV (59%). A second check judged r²SCAN+rVV10's mean errors by pass marks that we fixed beforehand. Its measurements are mostly of small molecules, and its desorptions mostly of weakly bound ones, near 200 K. The 55 free-energy barriers to desorption from metals were 22% off, mostly too high, which passes, but is no better than guessing one value for all (rev-vdW-DF2 was 30% off, mostly too low, and misses). Without Au and Ag r²SCAN+rVV10's error is 32%, which would miss. The 31 on bare oxides and graphite were 18% off, which passes (rev-vdW-DF2 was 29% off, and misses). The 20 prefactors of desorption were 1.5 decades off, mostly too high, which only just passes, but is no better than guessing one value for all. The 16 free-energy barriers to a first reaction on metals were 26% off, mostly too low, which misses (rev-vdW-DF2 was 26% off, mostly too low, and misses). The 14 free-energy barriers to a layer's decomposition on metals were 51% off, mostly too high, which misses, and is no better than guessing one value for all (rev-vdW-DF2 was 50% off, and misses). The worst was four times too high, in a perfect layer that left its fragments no free site, and 3 more layers gave no value. The 10 chances that a precursor reacts at a collision were 4.2 decades off, too high in 8, which misses, and is no better than guessing one value for all (rev-vdW-DF2 was 4.0 decades off, too high in 8, and misses). About half of those references are our estimates from the dose that saturates a face, whereas the calculation is for its best site. The 12 chances that H₂ or CH₄ reacts at a collision with a metal were 1.6 decades off, too high in 12, which passes (rev-vdW-DF2 was 1.0 decades off, too high in 10, and passes). The 43 full layers' densities were 27% off, which misses. On metals the outcome was right for 42 of 43 molecules that react on heating, and 18 of 27 that leave whole, which misses. Another 5 of its slowest cases hadn't ended. No rate was checked for a precursor of Mo, Ru or Hf, on a native oxide, or for any precursor on a layer. These are calculated steps on ideal slabs, and no forecast of whether or where a film grows, even where the methods agree. A rule that we built on such steps called 22 of 50 published cases of selective deposition rightly (44%), where always saying “no selectivity” gets 25."], "members": [{"member": "H₂ [hydrogen]", "note": "C₅H₉O₂* + H₂ → tBuCOOH + H*. In r²SCAN+rVV10 that rate is 10^-16.2 s⁻¹. The layer is crowded, in that its weakest molecule gains 0.5 eV less than a lone one in r²SCAN+rVV10. Any one molecule's loss can relieve that, so a fast loss may only thin the layer.", "r²SCAN+rVV10": 3.04, "rev-vdW-DF2": 3.02, "optB88-vdW": 3.07, "HSE06-D3(BJ)": 3.06, "ωB97M-V": 3.22}, {"member": "H₂O [water]", "note": "C₅H₉O₂* + H₂O → tBuCOOH + OH*. A stretch of its way has no located saddle, and a higher one may lie there. In r²SCAN+rVV10 that rate is 10^-5.7 s⁻¹. The layer is crowded, in that its weakest molecule gains 0.5 eV less than a lone one in r²SCAN+rVV10. Any one molecule's loss can relieve that, so a fast loss may only thin the layer.", "r²SCAN+rVV10": 1.94, "rev-vdW-DF2": 2.04, "optB88-vdW": 2.03, "HSE06-D3(BJ)": 2.16, "ωB97M-V": 2.08}], "agreement": {"margin": 0.05, "all methods": {"on_each_member's_sign": {"agree": 2, "disagree": 0}, "on_each_pair's_order": {"agree": 1, "disagree": 0}}, "rev-vdW-DF2 against r²SCAN+rVV10": {"on_each_member's_sign": {"agree": 2, "disagree": 0}, "on_each_pair's_order": {"agree": 1, "disagree": 0}, "mean_difference": 0.04, "mean_absolute_difference_as_percent_of_the_mean_size": 2.4, "mean_absolute_difference_in_changes_between_members_as_percent_of_their_mean_size": 10.9}, "optB88-vdW against r²SCAN+rVV10": {"on_each_member's_sign": {"agree": 2, "disagree": 0}, "on_each_pair's_order": {"agree": 1, "disagree": 0}, "mean_difference": 0.06, "mean_absolute_difference_as_percent_of_the_mean_size": 2.4, "mean_absolute_difference_in_changes_between_members_as_percent_of_their_mean_size": 5.5}, "HSE06-D3(BJ) against r²SCAN+rVV10": {"on_each_member's_sign": {"agree": 2, "disagree": 0}, "on_each_pair's_order": {"agree": 1, "disagree": 0}, "mean_difference": 0.12, "mean_absolute_difference_as_percent_of_the_mean_size": 4.8, "mean_absolute_difference_in_changes_between_members_as_percent_of_their_mean_size": 18.2}, "ωB97M-V against r²SCAN+rVV10": {"on_each_member's_sign": {"agree": 2, "disagree": 0}, "on_each_pair's_order": {"agree": 1, "disagree": 0}, "mean_difference": 0.16, "mean_absolute_difference_as_percent_of_the_mean_size": 6.4, "mean_absolute_difference_in_changes_between_members_as_percent_of_their_mean_size": 3.6}}}]}